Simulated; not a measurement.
{"formula": "HgUBr6", "space_group": "P-1", "property": "band gap", "method": {"name": "HSE06, without phonons or spin–orbit coupling", "program": "dft", "known_error": "We have no test on such magnets, and in our tests on four magnetic dioxides of actinides HSE06 missed the measured gap by 0.3 eV on average."}, "notes": ["Whether the gap is direct is judged in the zone of the magnetic cell, which is twice as large as the crystal's primitive cell and folds its bands.", "Spin–orbit coupling, which is left out, splits a partly filled f shell, and may change this gap markedly.", "The remaining notes are on the crystal's structure and ground state.", "The ground state's moments on uranium are the spins alone, without the orbital moments that spin–orbit coupling brings. The real moments on uranium, and their order, may be quite different, or they may vanish.", "An order of f orbitals can distort a crystal far more here than it really does.", "r²SCAN+U can choose the wrong magnetic order, or give one to a crystal that really has none."], "caution": "The crystal's structure or ground state is in some doubt; see the notes after the results.", "values": {"band_gap_eV": 2.8, "gap_type": "indirect", "least_direct_gap_eV": 2.87, "band_gap_with_spin_orbit_eV": null, "sizes_of_the_largest_moments_within_atomic_spheres_μB": {"U": 1.94}}, "structure": {"cell": {"a": 6.785, "b": 7.021, "c": 7.371, "alpha": 93.69, "beta": 112.77, "gamma": 118.13}, "sites": [["Hg", "1a", 0, 0, 0], ["U", "1g", 0, 0.5, 0.5], ["Br", "2i", 0.17, 0.9342, 0.76], ["Br", "2i", 0.1796, 0.7383, 0.2596], ["Br", "2i", 0.4697, 0.5754, 0.743]], "relaxed_in": "r²SCAN+U (U = 1 eV on uranium)", "starting_structure": "a calculated one from the Alexandria database"}, "ground_state": {"method": "r²SCAN+U", "program": "dft", "energy_above_hull_meV_per_atom": 49, "band_gap_eV": 1.8, "band_gap_with_spin_orbit_eV": 1.63, "magnetic_order": "antiferromagnetic", "kind_of_order_is_decided_in_this_method": false}, "notes_on_the_results": {"notes": ["HSE06 with spin–orbit coupling isn't set up here for magnets. The change that the coupling makes in r²SCAN+U would leave a gap of 2.63 eV, but what it does to this partly filled shell there needn't hold in HSE06.", "The remaining notes are on the crystal's structure and ground state.", "The crystal's relaxation began in space group R-3 with 8 atoms in the primitive cell, and didn't keep that symmetry.", "The magnetic order is undecided, since the orders that were compared may have ended in different structures or states.", "Against the structure on which the magnetic orders were first compared, the lowest one's relaxation strains the crystal by up to 6.1% and shifts atoms by up to 0.17 Å."]}, "run_times": {"this_property": ["HSE06 single point with band energies, 2 runs (16 atoms, 18 k-points, bands at 8 k-points, spin-polarised): 19 to 21 min each on 32 vCPUs (Intel Xeon).", "PBEsol+U single point, 2 runs (16 atoms, 6 k-points, spin-polarised): 12 s to 2.9 min each on 4 vCPUs (Intel Xeon).", "PBEsol+U search for the lowest filling of the orbitals (16 atoms, 6 k-points, spin-polarised, light settings): 4.7 min on 4 vCPUs (Intel Xeon).", "Together these used 22 vCPU-hours."]}}